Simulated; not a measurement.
{"formula": "CrAl3", "space_group": "I4/mmm", "property": "plasma frequency and Fermi velocity", "method": {"name": "r²SCAN", "program": "The DFT code and BoltzTraP2 26.3.1", "known_error": "In our tests on 28 metals, its plasma frequencies missed the measured ones by 13% in the median and were mostly too high, most of all in the magnets Fe and FeSn, at 1.7 and 2.6 times the measured."}, "notes": ["BoltzTraP2 interpolated the bands from 405 irreducible k-points. The sums over the Fermi surface are at 300 K, without spin–orbit coupling. The plasma frequency is Drude's, unscreened. All electrons are taken to have one mean free path λ, which isn't calculated. Correlations that make electrons heavier are left out.", "These are the figures of the magnetic order that is given, and can change much with that order.", "The remaining notes are on the crystal's structure and ground state.", "r²SCAN can give a metal moments that are too large, or that the real one lacks, and can choose the wrong order."], "values": {"plasma_frequency_eV": 4.36, "rms_fermi_velocity_1e5_m_per_s": 6.46, "resistivity_times_mean_free_path_1e-16_ohm_m2": 17.2, "lowest_plasma_frequency_eV": 3.18, "highest_plasma_frequency_eV": 4.85, "resistivity_times_mean_free_path_along_best_axis_1e-16_ohm_m2": 14.1, "resistivity_times_mean_free_path_along_worst_axis_1e-16_ohm_m2": 30.1}, "structure": {"cell": {"a": 3.822, "c": 8.05}, "sites": [["Cr", "2a", 0, 0, 0], ["Al", "2b", 0, 0, 0.5], ["Al", "4d", 0, 0.5, 0.25]], "relaxed_in": "r²SCAN", "starting_structure": "a calculated one from the Materials Project"}, "ground_state": {"method": "r²SCAN", "program": "dft", "energy_above_hull_meV_per_atom": 0, "magnetic_order": "antiferromagnetic"}, "notes_on_the_results": {"notes": ["The plasma frequency is 4.85 eV in the ab plane and 3.18 along c, with a root mean square of 4.36. On their own k-mesh, these sums have 0.26 states per eV and atom at the Fermi level.", "The resistivity times λ is 14.1 × 10⁻¹⁶ Ω m² in the ab plane and 30.1 along c, with a harmonic mean of 17.2."]}, "run_times": {"this_property": ["r²SCAN single point with band energies, 5 runs (8 atoms, 726 k-points, spin-polarised): from 6 s (bands at 175 k-points) to 18 s (bands at 320 k-points) on 16 vCPUs, summing to 52 s.", "BoltzTraP2, band interpolation and Boltzmann transport, 3 runs (8 atoms, 10 bands): from 9 s (175 irreducible k-points) to 17 s (405 irreducible k-points) on 4 vCPUs (AMD EPYC), summing to 38 s.", "Together these used 16 vCPU-minutes."]}}